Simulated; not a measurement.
{"series": "Permittivity and gap: perovskite ATiO₃ with 1 Bi for A and 1 K for A in 8 formula units, in the lowest arrangement found, stress-free", "what_changes": "A", "about": "These values are gathered from the members' own records, and the series may have further members that aren't given here. A pair of members is compared in the methods that have both. The methods disagree on it if two put it in opposite orders, each by more than any stated margin, and it's otherwise too close to tell if one is within that margin. Signs are counted likewise. A percentage is null where the mean size is within the margin. Agreement between methods doesn't show that they're right.", "quantities": [{"quantity": "1000 over the mean static permittivity", "methods_and_checks": [{"for": ["Ba"], "about": "DFT in VASP at 0 K, in small ordered cells, from structures that the learned potential PET-MAD proposed. Each functional has its own relaxations. A ferroelectric cell's permittivity is that of one frozen domain. So a dopant or strain that makes it more polar can lower it here, and yet raise it at room temperature, by bringing the Curie point nearer. No such permittivity has a check against measurements. Of the checks against measurements that bear on such cells, r²SCAN+rVV10 passed 2 and missed 3, as the members' records say. It missed the check of changes with doping and alloying. A doped cell is one arrangement in one shape of cell, either of which can decide the sign of a change."}, {"for": ["Ca"], "about": "DFT in VASP at 0 K, in small ordered cells, from structures that the learned potential PET-MAD proposed. Each functional has its own relaxations. A ferroelectric cell's permittivity is that of one frozen domain. So a dopant or strain that makes it more polar can lower it here, and yet raise it at room temperature, by bringing the Curie point nearer. No such permittivity has a check against measurements. Of the checks against measurements that bear on such cells, r²SCAN+rVV10 passed 2 and missed 3, as the members' records say. It missed the check of changes with doping and alloying. A doped cell is one arrangement in one shape of cell, either of which can decide the sign of a change. Undoped CaTiO₃'s permittivity in r²SCAN+rVV10 is about 290 to 590 along its axes, against a measured 170 at room temperature (quoted by Železný and others)."}], "members": [{"member": "Ba", "note": "By formal charges, its ions' shifts give a polarisation in µC/cm² of 35.2 in r²SCAN+rVV10, 34.8 in PBEsol and 28.8 in the LDA. Its own record lists a doubt.", "r²SCAN+rVV10": 3.0, "PBEsol": 2.7, "LDA": 3.5}, {"member": "Ca", "note": "By formal charges, its ions' shifts give a polarisation in µC/cm² of 36.5 in r²SCAN+rVV10, 37.7 in PBEsol and 34.5 in the LDA. Its own record lists a doubt.", "r²SCAN+rVV10": 4.8, "PBEsol": 8.5, "LDA": 9.7}], "agreement": {"margin": 0.3, "all methods": {"on_each_member's_sign": {"agree": 2, "disagree": 0}, "on_each_pair's_order": {"agree": 1, "disagree": 0}}, "PBEsol against r²SCAN+rVV10": {"on_each_member's_sign": {"agree": 2, "disagree": 0}, "on_each_pair's_order": {"agree": 1, "disagree": 0}, "mean_difference": 1.7, "mean_absolute_difference_as_percent_of_the_mean_size": 51.3, "mean_absolute_difference_in_changes_between_members_as_percent_of_their_mean_size": 222.2}, "LDA against r²SCAN+rVV10": {"on_each_member's_sign": {"agree": 2, "disagree": 0}, "on_each_pair's_order": {"agree": 1, "disagree": 0}, "mean_difference": 2.7, "mean_absolute_difference_as_percent_of_the_mean_size": 69.2, "mean_absolute_difference_in_changes_between_members_as_percent_of_their_mean_size": 244.4}}}, {"quantity": "the permittivity between fields of ±1 MV/cm along the most polarisable axis", "methods_and_checks": ["DFT in VASP at 0 K, in small ordered cells, from structures that the learned potential PET-MAD proposed. Each functional has its own relaxations. Of the checks against measurements that bear on such cells, r²SCAN+rVV10 passed none and missed 1, as the members' records say. A doped cell is one arrangement in one shape of cell, either of which can decide the sign of a change."], "members": [{"member": "Ba", "note": "Its own record lists a doubt.", "r²SCAN+rVV10": 134.0, "PBEsol": 142.0, "LDA": 157.0}, {"member": "Ca", "note": "The field switches it in PBEsol and the LDA. Its own record lists a doubt.", "r²SCAN+rVV10": 209.0, "PBEsol": 268.0, "LDA": 290.0}], "agreement": {"margin": 6.3, "all methods": {"on_each_member's_sign": {"agree": 2, "disagree": 0}, "on_each_pair's_order": {"agree": 1, "disagree": 0}}, "PBEsol against r²SCAN+rVV10": {"on_each_member's_sign": {"agree": 2, "disagree": 0}, "on_each_pair's_order": {"agree": 1, "disagree": 0}, "mean_difference": 33.5, "mean_absolute_difference_as_percent_of_the_mean_size": 19.5, "mean_absolute_difference_in_changes_between_members_as_percent_of_their_mean_size": 68.0}, "LDA against r²SCAN+rVV10": {"on_each_member's_sign": {"agree": 2, "disagree": 0}, "on_each_pair's_order": {"agree": 1, "disagree": 0}, "mean_difference": 52.0, "mean_absolute_difference_as_percent_of_the_mean_size": 30.3, "mean_absolute_difference_in_changes_between_members_as_percent_of_their_mean_size": 77.3}}}, {"quantity": "the gap, in eV", "methods_and_checks": ["DFT in VASP at 0 K, in small ordered cells, from structures that the learned potential PET-MAD proposed. Each functional has its own relaxations, but for the hybrids and any G₀W₀, which are on the r²SCAN+rVV10 structures. Of the checks against measurements that bear on such cells, HSE06 passed 1 and missed none, as the members' records say. A doped cell is one arrangement in one shape of cell, either of which can decide the sign of a change."], "members": [{"member": "Ba", "note": "Its own record lists a doubt.", "r²SCAN+rVV10": 2.18, "PBEsol": 1.83, "LDA": 1.82, "HSE06": 3.35, "dielectric-dependent hybrid": 3.33}, {"member": "Ca", "note": "Its own record lists a doubt.", "r²SCAN+rVV10": 2.56, "PBEsol": 2.25, "LDA": 2.27, "HSE06": 3.72, "dielectric-dependent hybrid": 3.71}], "agreement": {"margin": 0.02, "all methods": {"on_each_member's_sign": {"agree": 2, "disagree": 0}, "on_each_pair's_order": {"agree": 1, "disagree": 0}}, "PBEsol against r²SCAN+rVV10": {"on_each_member's_sign": {"agree": 2, "disagree": 0}, "on_each_pair's_order": {"agree": 1, "disagree": 0}, "mean_difference": -0.33, "mean_absolute_difference_as_percent_of_the_mean_size": 13.9, "mean_absolute_difference_in_changes_between_members_as_percent_of_their_mean_size": 10.5}, "LDA against r²SCAN+rVV10": {"on_each_member's_sign": {"agree": 2, "disagree": 0}, "on_each_pair's_order": {"agree": 1, "disagree": 0}, "mean_difference": -0.325, "mean_absolute_difference_as_percent_of_the_mean_size": 13.7, "mean_absolute_difference_in_changes_between_members_as_percent_of_their_mean_size": 18.4}, "HSE06 against r²SCAN+rVV10": {"on_each_member's_sign": {"agree": 2, "disagree": 0}, "on_each_pair's_order": {"agree": 1, "disagree": 0}, "mean_difference": 1.17, "mean_absolute_difference_as_percent_of_the_mean_size": 49.2, "mean_absolute_difference_in_changes_between_members_as_percent_of_their_mean_size": 2.6}, "dielectric-dependent hybrid against r²SCAN+rVV10": {"on_each_member's_sign": {"agree": 2, "disagree": 0}, "on_each_pair's_order": {"agree": 1, "disagree": 0}, "mean_difference": 1.15, "mean_absolute_difference_as_percent_of_the_mean_size": 48.5, "mean_absolute_difference_in_changes_between_members_as_percent_of_their_mean_size": 0.0}}}]}